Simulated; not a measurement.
{"material": "amorphous Al₈₀B₁₃Ca₇ oxide", "family": "silicate glasses and oxynitrides", "design": {"base": "Al", "second": "Ca", "second_percent": 7, "third": "B", "third_percent": 13, "fourth": null, "fourth_percent": 0, "nitrogen": 0}, "nominal_atomic_percent": {"Al": 32.45, "B": 5.27, "Ca": 2.84, "O": 59.43}, "method": "One cell of this glass, which learned potentials quenched from the melt and DFT then relaxed. One cell's values scatter about the glass's. Springs kept the hot anions from pairing. So fast a quench leaves more disorder than a real glass has, and the composition may really crystallise or unmix. VASP then calculated the cells in r²SCAN+rVV10 at one k-point, without spin. A cell counts as relaxed if no force is over 0.15 eV/Å. A learned potential proposes how the ions follow a strain or a field, and directions in which it slides are pinned. That can leave one cell's modulus a fifth too high. The moduli are Voigt's averages, an upper bound. Neighbours are counted within 1.32 times the cation's usual distance to its three nearest anions, and their means are over the cations. The mean bond length averages each kind of bond's median. The formation energy is from the elements' crystals and molecules, whose runs had their own cutoff and k-meshes, with no correction. The electrons' responses are plain r²SCAN's. The spectrum is of independent electrons on a finer mesh, with the empty bands raised by HSE06's shift. Tauc's line is fitted where α is 30,000 to 200,000 per cm, and no gap is given where it ends well below the cells' lowest transitions. The index is at 633 nm, from ε∞ in a finite field, with that spectrum's dispersion.", "check_against_measurements": {"summary": "Against measurements on dense films and bulk glasses of oxides and oxynitrides, this method's mean error, and its root-mean-square error in a change, were: density 1% low and 5% (45 cases); Young's modulus 18% low and 21% (29 cases); index 1% high and 3% (34 cases); dielectric constant κ 3% low and 37% (76 cases); Tauc gap 13% low and 23% (31 cases, and 1 with no value). Over amorphous materials of all sorts, they were 1% high and 2% for 50 bond lengths, and 1% high and 13% for 53 coordination numbers. No formation energy or thermal conductivity was compared.", "properties": {"density": {"bar": "met", "least_change_taken_as_resolved": "12%"}, "Young's modulus": {"bar": "missed, with an error in a change of 21% (23% among films), against a bar of 11% and 64% for predicting no change", "least_change_taken_as_resolved": "26%"}, "refractive index": {"bar": "missed, with an error in a change of 4.1% among films, against a bar of 3.5% and 19% for predicting no change", "least_change_taken_as_resolved": "7%"}, "dielectric constant κ": {"bar": "missed, with an error in a change of 37% (45% among films), against a bar of 15% and 90% for predicting no change", "least_change_taken_as_resolved": "57%"}, "Tauc gap": {"bar": "missed, with an error in a change of 23%, against a bar of 9% and 39% for predicting no change", "least_change_taken_as_resolved": "26%"}, "mean bond length": {"bar": "missed, with an error in a change of 2.7% among films, against a bar of 2% and 22% for predicting no change", "least_change_taken_as_resolved": "4%"}, "mean coordination number": {"bar": "missed, with an error in a change of 13% (15% among films), against a bar of 10% and 69% for predicting no change", "least_change_taken_as_resolved": "17%"}}}, "atoms_in_the_cell": {"Al": 32, "B": 6, "Ca": 3, "O": 60}, "density_g_per_cm3": 3.012, "youngs_modulus_gpa": 121.46, "mean_coordination": 4.512, "mean_bond_length_angstrom": 1.822, "formation_energy_ev_per_atom": -3.132, "static_dielectric_constant": 9.832, "refractive_index": 1.657, "tauc_gap_ev": 5.803, "bulk_modulus_gpa": 99.467, "shear_modulus_gpa": 46.842, "electronic_dielectric_constant": 2.706, "hse06_gap_between_levels_at_gamma_ev": 5.418, "failures": [], "structure_from_the_learned_potential": {"cubic_cell_side_angstrom": 10.365, "positions_angstrom": {"Al": [[0.675, 1.078, 6.475], [5.936, 4.412, 7.847], [8.349, 5.792, 8.773], [0.755, 2.073, 9.331], [1.355, 2.728, 2.119], [10.103, 5.099, 3.541], [4.58, 8.512, 8.5], [3.079, 4.845, 6.506], [9.041, 9.604, 5.153], [7.876, 0.285, 2.681], [7.219, 10.119, 7.787], [5.803, 3.553, 4.956], [8.028, 7.34, 3.325], [2.331, 10.327, 3.897], [8.5, 2.621, 7.537], [8.157, 5.42, 6.016], [4.875, 0.685, 2.44], [2.901, 2.66, 4.612], [0.408, 4.213, 6.599], [4.073, 7.8, 5.345], [8.909, 0.54, 9.969], [9.289, 2.448, 4.338], [1.169, 5.033, 9.067], [2.793, 5.383, 3.615], [1.62, 9.64, 8.956], [3.961, 5.687, 9.669], [0.976, 10.015, 1.354], [10.054, 7.481, 10.026], [0.364, 7.664, 2.837], [5.511, 5.56, 2.183], [6.712, 7.682, 6.057], [6.89, 3.22, 2.513]], "B": [[6.517, 1.158, 6.171], [5.928, 8.43, 3.121], [3.785, 0.155, 10.342], [6.363, 4.367, 0.206], [6.612, 2.149, 9.396], [7.712, 8.448, 9.221]], "Ca": [[3.569, 0.38, 6.783], [1.204, 7.85, 6.616], [3.369, 7.899, 1.354]], "O": [[4.242, 4.896, 8.016], [4.119, 1.036, 0.925], [7.537, 6.599, 4.846], [1.53, 5.637, 7.331], [1.566, 0.933, 8.019], [3.772, 1.129, 3.748], [8.892, 0.733, 4.098], [6.551, 4.55, 6.203], [1.833, 3.886, 5.565], [6.523, 1.436, 2.482], [5.054, 7.738, 6.858], [6.381, 7.124, 2.459], [5.045, 4.925, 0.493], [6.329, 2.9, 0.111], [3.915, 6.189, 2.6], [2.327, 5.626, 10.161], [6.141, 1.862, 5.135], [7.779, 6.624, 7.3], [8.874, 0.338, 1.318], [7.092, 0.887, 9.414], [7.839, 1.183, 6.707], [9.59, 8.311, 4.057], [10.346, 3.352, 3.173], [8.878, 4.378, 7.488], [6.836, 5.01, 9.303], [0.417, 0.32, 10.103], [0.034, 9.88, 6.194], [5.745, 0.293, 6.88], [9.982, 5.753, 9.528], [2.868, 8.885, 7.85], [2.566, 9.749, 0.199], [1.218, 6.127, 3.349], [0.984, 3.477, 8.225], [1.16, 2.932, 0.43], [4.154, 3.473, 5.663], [1.908, 1.247, 5.235], [7.309, 9.068, 3.197], [9.265, 6.318, 2.594], [5.521, 4.089, 3.3], [6.485, 8.687, 8.712], [5.545, 8.16, 4.497], [0.187, 8.264, 1.137], [7.723, 9.11, 6.225], [2.91, 9.092, 5.148], [8.601, 9.476, 8.903], [0.592, 8.233, 8.777], [8.226, 7.368, 9.862], [7.116, 4.616, 1.417], [7.902, 3.431, 3.962], [4.442, 10.253, 9.202], [5.002, 9.261, 2.418], [3.325, 6.149, 5.252], [9.921, 2.481, 6.102], [1.355, 0.989, 2.519], [1.71, 8.972, 2.808], [4.374, 7.356, 9.766], [9.347, 1.954, 8.922], [2.607, 3.627, 3.114], [9.779, 5.111, 5.294], [6.613, 2.789, 8.143]]}}, "structure_relaxed_by_dft": {"cubic_cell_side_angstrom": 10.346, "positions_angstrom": {"Al": [[0.673, 1.078, 6.468], [5.916, 4.403, 7.824], [8.33, 5.772, 8.758], [0.754, 2.061, 9.316], [1.365, 2.732, 2.109], [10.088, 5.093, 3.528], [4.574, 8.496, 8.477], [3.066, 4.833, 6.501], [9.027, 9.583, 5.147], [7.862, 0.291, 2.683], [7.209, 10.094, 7.771], [5.788, 3.544, 4.945], [8.017, 7.33, 3.306], [2.326, 10.314, 3.889], [8.482, 2.618, 7.524], [8.143, 5.409, 5.997], [4.866, 0.696, 2.431], [2.894, 2.655, 4.608], [0.404, 4.206, 6.586], [4.059, 7.787, 5.333], [8.89, 0.532, 9.951], [9.285, 2.445, 4.327], [1.165, 5.004, 9.061], [2.797, 5.378, 3.612], [1.612, 9.614, 8.94], [3.945, 5.675, 9.657], [0.973, 10.0, 1.354], [10.036, 7.448, 10.015], [0.367, 7.649, 2.834], [5.506, 5.555, 2.177], [6.696, 7.663, 6.037], [6.882, 3.217, 2.507]], "B": [[6.498, 1.15, 6.151], [5.916, 8.418, 3.106], [3.778, 0.169, 10.32], [6.349, 4.359, 0.207], [6.591, 2.135, 9.381], [7.692, 8.422, 9.213]], "Ca": [[3.563, 0.386, 6.771], [1.199, 7.833, 6.601], [3.357, 7.881, 1.348]], "O": [[4.221, 4.88, 8.008], [4.108, 1.059, 0.919], [7.525, 6.588, 4.829], [1.522, 5.625, 7.328], [1.565, 0.926, 8.009], [3.766, 1.136, 3.741], [8.882, 0.731, 4.097], [6.541, 4.539, 6.185], [1.826, 3.877, 5.556], [6.513, 1.44, 2.474], [5.046, 7.722, 6.841], [6.375, 7.112, 2.444], [5.026, 4.911, 0.497], [6.318, 2.887, 0.12], [3.917, 6.189, 2.602], [2.313, 5.619, 10.157], [6.12, 1.854, 5.115], [7.761, 6.613, 7.287], [8.866, 0.35, 1.322], [7.075, 0.872, 9.399], [7.822, 1.181, 6.697], [9.573, 8.297, 4.05], [10.337, 3.348, 3.164], [8.862, 4.37, 7.471], [6.816, 4.995, 9.279], [0.415, 0.316, 10.081], [0.034, 9.859, 6.194], [5.731, 0.277, 6.862], [9.957, 5.723, 9.519], [2.864, 8.865, 7.833], [2.559, 9.735, 0.2], [1.223, 6.122, 3.354], [0.983, 3.459, 8.203], [1.163, 2.936, 0.419], [4.147, 3.463, 5.664], [1.898, 1.246, 5.225], [7.299, 9.056, 3.19], [9.256, 6.312, 2.572], [5.51, 4.085, 3.293], [6.465, 8.669, 8.703], [5.53, 8.145, 4.484], [0.195, 8.252, 1.132], [7.709, 9.089, 6.213], [2.897, 9.078, 5.138], [8.588, 9.45, 8.885], [0.586, 8.202, 8.758], [8.208, 7.342, 9.854], [7.108, 4.617, 1.415], [7.89, 3.421, 3.957], [4.437, 10.244, 9.176], [4.991, 9.252, 2.395], [3.324, 6.134, 5.247], [9.903, 2.477, 6.087], [1.361, 0.995, 2.51], [1.705, 8.961, 2.81], [4.363, 7.341, 9.747], [9.325, 1.947, 8.909], [2.611, 3.625, 3.105], [9.763, 5.106, 5.282], [6.587, 2.78, 8.124]]}}, "run_times": ["melt and quench on the learned potential PET-MAD-S 1.6 (with VASP's single points, to correct its pressure), 6 runs (99 to 101 atoms): 5,786 to 6,573 s each on 4 vCPUs (AMD EPYC).", "r²SCAN+rVV10 relaxation in VASP, 6 runs (99 to 101 atoms): 231 to 392 s each on 16 vCPUs (AMD EPYC, Intel Xeon).", "r²SCAN response to a field in VASP, 4 runs (101 atoms): 1,016 to 1,259 s each on 16 vCPUs (AMD EPYC).", "r²SCAN+rVV10 force constants in VASP, 4 runs (101 atoms): 493 to 811 s each on 16 vCPUs (AMD EPYC, Intel Xeon).", "r²SCAN+rVV10 elastic constants in VASP, 6 runs (99 to 101 atoms): 692 to 1,390 s each on 16 vCPUs (AMD EPYC, Intel Xeon).", "HSE06 levels in VASP, 4 runs (101 atoms): 96 to 185 s each on 16 vCPUs (AMD EPYC, Intel Xeon).", "r²SCAN optical spectrum in VASP, 4 runs (101 atoms): 409 to 572 s each on 16 vCPUs (AMD EPYC)."]}